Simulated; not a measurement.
{"formula": "Ca2Hf7O16", "space_group": "R-3", "property": "point defect", "of": {"defect": "O vacancy", "site": ["O", "6c", 0, 0, 0.4263]}, "method": {"name": "DD-RSH-CAM supercell at one k-point, with the atoms held where r²SCAN left them after a search in PBEsol, and corrected for its size", "program": "VASP 6.6.1, with our DFT code for the band gap and the permittivities, and pydefect 0.10.1 for the correction", "known_error": "Seven anion vacancies' levels were 0.2 eV from measured ones on average."}, "notes": ["The remaining notes are on the crystal's structure and ground state.", "The gap in r²SCAN is typically 20 to 30% too narrow, by our tests."], "caution": "Some of these results are doubtful; see the notes after them.", "values": {"host_band_gap_eV": 7.1, "stable_charges": null, "transition_levels": [{"charges": "+2/0", "above_valence_band_eV": 5.08, "below_conduction_band_eV": 2.02}, {"charges": "0/-2", "above_valence_band_eV": null, "below_conduction_band_eV": null}]}, "structure": {"cell": {"a": 6.327, "c": 26.355}, "sites": [["Ca", "6c", 0, 0, 0.3333], ["Hf", "3a", 0, 0, 0], ["Hf", "18f", 0.0016, 0.3725, 0.8859], ["O", "6c", 0, 0, 0.238], ["O", "6c", 0, 0, 0.4263], ["O", "18f", 0.0076, 0.2882, 0.9596], ["O", "18f", 0.0135, 0.2876, 0.1361]], "relaxed_in": "r²SCAN", "starting_structure": "a calculated one from the Materials Project"}, "ground_state": {"method": "r²SCAN", "program": "our DFT code", "energy_above_hull_meV_per_atom": 3, "magnetic_order": "none"}, "notes_on_the_results": {"notes": ["Charges from +2 to −2 were calculated, in a supercell of 75 atoms whose images lie 9.5 Å apart. There, at one mean-value k-point, away from Γ, VASP relaxed twelve defect structures with PBEsol, and then, with r²SCAN, the best at each charge that the defect held. A relaxation stops, often at its first step in the second functional, once it is predicted to gain under 4 meV more in the first or 8 meV in the second, and that gain is counted. One that runs out of steps may have up to 50 meV left. The size correction (after Kumagai and Oba) uses a static permittivity of 18.3 to 18.9 by axis. Of three sites it is on the one that is lowest at a charge of +2, by 0.89 and 1.31 eV in PBEsol. Its other charges were started only there, and on another site its levels may differ. Of the four sites that O has, only three were calculated.", "VASP then ran DD-RSH-CAM on five of the defect's structures and on the perfect cell, with the atoms held. Those are the states that were stable in r²SCAN or might become so, and the hybrid hasn't tested any other charge. The valence-band top is the perfect cell's highest level, moved by r²SCAN's step from its k-point to the true top, and the gap of 7.1 eV is DD-RSH-CAM's by our DFT code. These values leave out spin–orbit coupling, which hardly changes the ground state's gap. DD-RSH-CAM's share of exact exchange falls from 100% at short range to 24% at long range, which is the inverse of the crystal's electronic permittivity, and is half way between at 0.3 Å. Where a band edge is made of d levels whose shell isn't full, DD-RSH-CAM's gap can be far too wide: by 1 to 3 eV in the monoxides from MnO to NiO (Liu et al., 2020, J. Phys.: Condens. Matter 32, 015502). In our tests it is 0.7 eV too wide in TiO₂, whose shell is empty, and in LiCoO₂, whose cobalt has no moment, it is 6.5 eV where HSE06 gives 4.2.", "The study in r²SCAN has these doubts. At a charge of −2, but for the move of the conduction-band bottom to HSE06's, electrons are bound hardly more deeply than in the perfect crystal, if at all, and may lie on the host. So that charge isn't counted. Whether a charge more negative than 0 is stable isn't known, since that turns on an energy that this method can't give. The hybrid ran only on its structures, so a level beside a charge of −2 isn't settled here either.", "As the Fermi level rises through the gap, the defect's charge seems to go from +2 to 0, then −2. (+2/0) lies 5.08 eV above the valence-band top and 2.02 eV below the conduction-band bottom. It takes more than one electron at once (negative U), and there the charge +1 lies 0.24 eV higher. (0/−2) isn't settled, and came out 5.52 eV above the valence-band top and 1.59 eV below the conduction-band bottom. It takes more than one electron at once, but there the charge −1 lies 0.09 eV higher, so near that a negative U isn't shown.", "Counting from the valence-band top, the study from r²SCAN's energies, in HSE06's gap of 6.0 eV, has (+2/0) at 4.10 eV; (0/−2) at 4.58 eV. That puts (+2/0) 1.88 eV and (0/−2) 1.40 eV below HSE06's conduction-band bottom. Not all of that study's levels are settled.", "At a charge of +2, its 3 nearest Hf (at first 2.08 Å away) move about 0.2 Å outwards, its nearest Ca (at first 2.45 Å away) moves about 0.15 Å outwards, and its 3 nearest O (at first 2.51 Å away) move about 0.35 Å inwards. At a charge of 0, its 3 nearest Hf (at first 2.08 Å away) move about 0.05 Å inwards, its nearest Ca (at first 2.45 Å away) moves about 0.1 Å outwards, and its 3 nearest O (at first 2.51 Å away) move about 0.05 Å inwards. At a charge of −2, its 3 nearest Hf (at first 2.08 Å away) move about 0.15 Å inwards, its nearest Ca (at first 2.45 Å away) moves about 0.05 Å outwards, and its 3 nearest O (at first 2.51 Å away) move by under 0.05 Å on average."]}, "run_times": {"this_property": ["Our DFT code, r²SCAN DFPT permittivity and Born charges with their ground state (25 atoms, 32 k-points, further k-points of its own for the field's response): 31 s on 16 vCPUs (Intel Xeon).", "Our DFT code, RPA@r²SCAN dielectric matrix at one q-point with its ground state (25 atoms, 4 k-points, 1,271 empty bands, 150 eV screening cutoff): 51 s on 16 vCPUs (AMD EPYC).", "Our DFT code, DD-RSH-CAM single point (25 atoms, 25 k-points): 64 s on 16 vCPUs (AMD EPYC).", "Our DFT code, DD-RSH-CAM's screened stand-in single point with band energies (25 atoms, 25 k-points, bands at 2 k-points): 2.2 min on 16 vCPUs (AMD EPYC).", "Our DFT code, r²SCAN single point (25 atoms, 32 k-points): 12 s on 4 vCPUs (Intel Xeon 6975P-C).", "Our DFT code, HSE06 single point with band energies (25 atoms, 25 k-points, bands at 2 k-points): 86 s on 16 vCPUs (AMD EPYC).", "Our DFT code, r²SCAN single point with band energies (25 atoms, 81 k-points, bands at 4 k-points): 24 s on 4 vCPUs (Intel Xeon 6975P-C).", "Our DFT code, r²SCAN DFPT Γ-point phonons, permittivity and Born charges with their ground state (25 atoms, 32 k-points, further k-points of its own for the field's response): 3.0 min on 4 vCPUs (AMD EPYC 9R45).", "pydefect, finite-size charge corrections, 18 runs: 2 to 3 s each on 4 vCPUs, summing to 47 s.", "Its runs, timed or not, include those on the perfect crystal, and the semilocal search for the defect's structures."]}}